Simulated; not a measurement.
{"formula": "ZrAuZn", "space_group": "P6_3/mmc", "property": "relaxed structure and formation energy", "method": {"name": "r²SCAN", "program": "our DFT code", "known_error": "On alloys and other crystals with few anions or none in our tests, it missed measured formation enthalpies by 0.05 eV per atom and volumes by 1.5% on average. Its competing phases and elements may have used any of our builds. Put on one zero, their energies agreed within 0.13 meV per atom in nine of ten, but about one magnetic run in fifty ended in another state."}, "notes": ["A learned potential took the relaxation's first steps, and DFT finished it. No distortion of lower symmetry was looked for, except any that an order of spins or orbitals brings, so the crystal may be unstable against one.", "The values with spin–orbit coupling rest on a further run, with no atom moved. All the others leave it out. In our tests on six compounds, our DFT code and VASP differed by 0.01 eV per atom on average in the coupling's effect on the formation energy.", "The hull is built from a list of measured and predicted phases of these elements, in the same method. Most of those were relaxed by a learned potential and then loosely by DFT, which in a few left the potential's cell as it was.", "In our tests the cohesive energies of 22 transition metals missed by 0.4 eV per atom on average, and a compound carries its elements' errors in proportion.", "The states at the Fermi level are averaged over about 0.1 eV.", "The formation energy is relative to ω-Zr (lower in r²SCAN than its usual form), fcc Au and hcp Zn.", "Our list of phases has no other structure of this formula, so none was compared."], "structure": {"cell": {"a": 4.566, "c": 5.822}, "sites": [["Zr", "2a", 0, 0, 0], ["Au", "2c", "1/3", "2/3", 0.25], ["Zn", "2d", "1/3", "2/3", 0.75]], "relaxed_in": "r²SCAN", "before_relaxation": {"source": "a calculated one from the Alexandria database", "space_group": "P6_3/mmc", "cell": {"a": 4.641, "c": 5.754}, "sites": [["Zr", "2a", 0, 0, 0], ["Au", "2c", "1/3", "2/3", 0.25], ["Zn", "2d", "1/3", "2/3", 0.75]]}}, "values": {"formation_energy_eV_per_atom": -0.536, "energy_above_hull_meV_per_atom": 0, "cohesive_energy_eV_per_atom": 4.06, "band_gap_eV": 0.0, "states_at_fermi_level_per_eV_per_atom": 0.46, "unenhanced_sommerfeld_coefficient_mJ_per_K2_per_mol_of_atoms": 1.07, "density_g_per_cm3": 11.17, "volume_Å3_per_atom": 17.52, "magnetic_order": "none", "formation_energy_with_spin_orbit_eV_per_atom": -0.566, "band_gap_with_spin_orbit_eV": 0.0, "states_at_fermi_level_with_spin_orbit_per_eV_per_atom": 0.44, "dimensions_of_bonding": 3, "is_polar": false, "nearest_neighbours_Å": {"Au–Zn": 2.64, "Zr–Zr": 2.91}, "neighbours": {"Zr": "2 Zr at 2.91 Å, 6 Zn at 3.01 Å and 6 Au at 3.01 Å", "Au": "5 Zn (3 at 2.64 and 2 at 2.91 Å) and 6 Zr at 3.01 Å", "Zn": "5 Au (3 at 2.64 and 2 at 2.91 Å) and 6 Zr at 3.01 Å"}, "shortest_distances_of_other_pairs_Å": {"Au–Au": 3.93, "Zn–Zn": 3.93}, "lowest_mixture_of_other_formulas": [{"formula": "Zr3Au4Zn2", "space_group": "C2/m", "share_of_atoms": 0.75, "formation_energy_eV_per_atom": -0.575, "structure_is_from": "Alexandria"}, {"formula": "ZrZn2", "space_group": "Fd-3m", "share_of_atoms": 0.25, "formation_energy_eV_per_atom": -0.374, "structure_is_from": "the Materials Project"}], "energy_above_that_mixture_meV_per_atom": -12}, "notes_on_the_results": {"notes": ["The relaxed crystal is itself among the listed phases, one from Alexandria.", "No lower state came from starting with parallel or opposed spins."]}, "run_times": {"relaxation_and_ground_state": ["The learned potential PET-MAD, first guess at the structure, which DFT may not use (6 atoms): 10 s on 4 vCPUs (AMD EPYC).", "Our DFT code, r²SCAN single point, 11 runs: from 7 s (6 atoms, 100 k-points, spin-polarised) to 42 s (12 atoms, 192 k-points, spin-polarised, light settings) on 4 vCPUs (AMD EPYC), summing to 3.1 min.", "Our DFT code, r²SCAN relaxation (6 atoms, 384 k-points, 6 steps): 13 s on 4 vCPUs (AMD EPYC).", "Our DFT code, r²SCAN relaxation (6 atoms, 1,089 k-points, 7 steps): 10 s on 16 vCPUs (AMD EPYC).", "Our DFT code, r²SCAN single point with band energies (6 atoms, 567 k-points, bands at 182 k-points): 12 s on 4 vCPUs (AMD EPYC).", "Our DFT code, r²SCAN single point with density of states (6 atoms, 245 k-points, 1,960-point k-mesh for the density of states): 8 s on 4 vCPUs (AMD EPYC).", "Our DFT code, r²SCAN+SOC single point with density of states (6 atoms, 245 k-points, 1,960-point k-mesh for the density of states): 11 s on 16 vCPUs (AMD EPYC).", "Together these used 21 vCPU-minutes."]}}